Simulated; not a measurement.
{"material": "amorphous Hf₀.₅Ti₀.₅O₁.₇₁N₀.₁₉ on Ga₂AsSb", "family": "amorphous insulators on silicon, germanium and other cubic channels", "design": {"channel": "Ga2AsSb", "host": "Ti", "guest": "Hf", "share": 0.5, "nitrogen": 0.1}, "what": "one periodic stack of amorphous Hf₀.₅Ti₀.₅O₁.₇₁N₀.₁₉ and Ga₂AsSb(001), with two interfaces", "formula": "Ga48Hf24Ti24As20N10O93Sb20", "method": "A stack is periodic, with two abrupt interfaces on Ga₂AsSb(001), and has no native oxide, interlayer, hydrogen or fixed charge. Both of the channel's faces end in Ga. The insulator has just enough extra anions to take the electrons of the faces' cut bonds. The channel is an unstrained, ordered cell of eight atoms, and not a random alloy. The insulator was melted and quenched between the faces by the learned potential PET-MAD, with every mass set to 25 u, under restraints that keep the channel whole, its back bonds free of anions, the anions apart and the film unpolarised. Then r²SCAN relaxed it for up to about eight steps at one k-point, with the channel's inner planes held, and lined up the two sides by the potentials at their atoms. The insulator's edges are medians over 6 cells of the glass alone, which PET-MAD quenched and r²SCAN relaxed. They are from PBE0 with 1/ε∞ of exact exchange, in one snapshot of PET-MAD's zero-point and 300 K vibrations. The channel's edges are HSE06's at r²SCAN's lattice, with the valence edge raised as spin–orbit coupling raises r²SCAN's. The code is our DFT code, but for the channel's lattice and spin–orbit shift and the glass's ε∞, which are VASP's.", "check_against_measurements": {"summary": "This method failed its check, against internal photoemission from one group on 12 channels and photoemission from seven groups on silicon. Between channels, a change in the insulator's conduction edge over the channel's valence edge was 0.68 eV off (root mean square), where 0.5 was allowed and predicting no change gives 0.70. A change of insulator was 0.69 eV off for electrons, against 0.64, and 0.87 for holes, against 0.92. Without silica, both were about twice as far off as predicting no change. Against internal photoemission, the conduction edges of insulators other than silica lay 0.5 eV too low on silicon, on average, and 0.5 eV too high on germanium. Barriers for holes were 0.7 eV too high on average, and Al₂O₃'s and HfO₂'s on silicon 0.9 to 2.3 eV too high. Nine of the alloy channels weren't compared, SiGe among them. The channel's gap, which the barrier for electrons subtracts, is unchecked, as are the density, the permittivity and the bonds.", "properties": {}}, "caveats": ["The potential feels no long-range field, and it sets where the ions near the interface end up, and so the interface's dipole. Melting eight pairs again in r²SCAN moved their mean barriers by up to 0.7 eV, and the standard errors leave that out.", "A stack has a gap if r²SCAN gives it over 0.3 eV at its one k-point. The others are averaged in, and the mean is unsound if they are the majority.", "By our own rule, a cell is partly crystallised if its cations' strongest Bragg peak is over half a perfect crystal's. Glassy ones have 0.15 to 0.4 of it, and some lie between.", "The hybrid's gaps of these glasses can miss those of real films by about 2 eV either way. Silica's is 9.9 eV against a measured 8.9 (Afanas'ev and Stesmans, 2000)."], "this_stack": {"electron_barrier_ev": 1.076, "hole_barrier_ev": 2.825, "r2scan_gap_at_one_k_point_ev": 0.645}, "mean_of_all_stacks": {"electron_barrier_ev": 1.324, "hole_barrier_ev": 2.575, "percent_with_a_gap": 100.0}, "partly_crystallised": false, "strongest_bragg_peak_of_the_cations": 0.185, "mean_atom_of_the_channel_faces": {"bonds_to_insulator_anions": 1.875, "bonds_to_insulator_cations": 0.188, "bonds_along_the_face": 0.0, "share_with_under_four_bonds": 0.188}, "largest_force_left_ev_angstrom": 0.191, "quench_ps": 13.8, "structure_from_learned_potential": {"lattice_angstrom": [[11.814, 0.0, 0.0], [0.0, 11.814, 0.0], [0.0, 0.0, 32.097]], "sites_fractional": [["Ga", 0.0042, 0.0013, 0.4471], ["Ga", 0.277, 0.2904, 0.4548], ["Ga", 0.0299, 0.4946, 0.4584], ["Ga", 0.2154, 0.8119, 0.4648], ["Ga", 0.5136, 0.0202, 0.4741], ["Ga", 0.7093, 0.2545, 0.4593], ["Ga", 0.4754, 0.5001, 0.4609], ["Ga", 0.7544, 0.837, 0.4626], ["As", 0.1346, 0.3785, 0.4094], ["Sb", 0.3829, 0.1232, 0.4152], ["As", 0.1193, 0.8816, 0.4032], ["Sb", 0.3616, 0.6568, 0.422], ["As", 0.6101, 0.3874, 0.4135], ["Sb", 0.8653, 0.1441, 0.4144], ["As", 0.6215, 0.8999, 0.4111], ["Sb", 0.8736, 0.6322, 0.4244], ["Ga", 0.0103, 0.252, 0.3673], ["Ga", 0.2463, 0.0079, 0.3663], ["Ga", 0.0022, 0.74, 0.3681], ["Ga", 0.252, 0.5176, 0.3691], ["Ga", 0.5099, 0.2511, 0.3679], ["Ga", 0.7467, 0.0089, 0.3665], ["Ga", 0.511, 0.7529, 0.3706], ["Ga", 0.7448, 0.5049, 0.3714], ["As", 0.125, 0.125, 0.322], ["Sb", 0.375, 0.375, 0.322], ["As", 0.125, 0.625, 0.322], ["Sb", 0.375, 0.875, 0.322], ["As", 0.625, 0.125, 0.322], ["Sb", 0.875, 0.375, 0.322], ["As", 0.625, 0.625, 0.322], ["Sb", 0.875, 0.875, 0.322], ["Ga", 0.0087, 0.0, 0.276], ["Ga", 0.2413, 0.25, 0.276], ["Ga", 0.0087, 0.5, 0.276], ["Ga", 0.2413, 0.75, 0.276], ["Ga", 0.5087, 0.0, 0.276], ["Ga", 0.7413, 0.25, 0.276], ["Ga", 0.5087, 0.5, 0.276], ["Ga", 0.7413, 0.75, 0.276], ["As", 0.125, 0.375, 0.23], ["Sb", 0.375, 0.125, 0.23], ["As", 0.125, 0.875, 0.23], ["Sb", 0.375, 0.625, 0.23], ["As", 0.625, 0.375, 0.23], ["Sb", 0.875, 0.125, 0.23], ["As", 0.625, 0.875, 0.23], ["Sb", 0.875, 0.625, 0.23], ["Ga", 0.0087, 0.25, 0.184], ["Ga", 0.2413, 0.0, 0.184], ["Ga", 0.0087, 0.75, 0.184], ["Ga", 0.2413, 0.5, 0.184], ["Ga", 0.5087, 0.25, 0.184], ["Ga", 0.7413, 0.0, 0.184], ["Ga", 0.5087, 0.75, 0.184], ["Ga", 0.7413, 0.5, 0.184], ["As", 0.125, 0.125, 0.138], ["Sb", 0.375, 0.375, 0.138], ["As", 0.125, 0.625, 0.138], ["Sb", 0.375, 0.875, 0.138], ["As", 0.625, 0.125, 0.138], ["Sb", 0.875, 0.375, 0.138], ["As", 0.625, 0.625, 0.138], ["Sb", 0.875, 0.875, 0.138], ["Ga", 0.0161, 0.9915, 0.0895], ["Ga", 0.2473, 0.2431, 0.0942], ["Ga", 0.997, 0.5128, 0.0921], ["Ga", 0.253, 0.7383, 0.09], ["Ga", 0.4981, 0.01, 0.0922], ["Ga", 0.751, 0.2443, 0.092], ["Ga", 0.5096, 0.5006, 0.0895], ["Ga", 0.7425, 0.7483, 0.09], ["As", 0.1277, 0.3776, 0.0577], ["Sb", 0.3584, 0.12, 0.0395], ["As", 0.1298, 0.8528, 0.0442], ["Sb", 0.4018, 0.6373, 0.0377], ["As", 0.642, 0.3745, 0.0464], ["Sb", 0.8968, 0.1319, 0.0434], ["As", 0.6276, 0.893, 0.0511], ["Sb", 0.8678, 0.6268, 0.037], ["Ga", 0.0194, 0.2834, 0.0029], ["Ga", 0.2517, 0.9508, 0.9937], ["Ga", 0.0393, 0.71, 0.9913], ["Ga", 0.2276, 0.5173, 0.0184], ["Ga", 0.5446, 0.2174, 0.0142], ["Ga", 0.7344, 0.0272, 0.0059], ["Ga", 0.5165, 0.8459, 0.9905], ["Ga", 0.7773, 0.4595, 0.9904], ["N", 0.9468, 0.396, 0.7236], ["O", 0.7419, 0.474, 0.5795], ["Hf", 0.0294, 0.2438, 0.7486], ["Ti", 0.8815, 0.8837, 0.6233], ["Hf", 0.3764, 0.8429, 0.6338], ["O", 0.4173, 0.1953, 0.5872], ["O", 0.308, 0.5964, 0.5352], ["Hf", 0.648, 0.9968, 0.8264], ["O", 0.1723, 0.3116, 0.7346], ["Hf", 0.9487, 0.1849, 0.6409], ["Ti", 0.4562, 0.8255, 0.8971], ["O", 0.9718, 0.8929, 0.5724], ["O", 0.5817, 0.5613, 0.7082], ["O", 0.5192, 0.4986, 0.6287], ["Ti", 0.7917, 0.3493, 0.715], ["O", 0.1124, 0.3018, 0.9566], ["O", 0.9377, 0.3759, 0.5622], ["O", 0.9826, 0.1323, 0.7003], ["O", 0.6873, 0.0184, 0.7125], ["Hf", 0.0478, 0.4471, 0.9374], ["O", 0.9369, 0.5602, 0.9104], ["Hf", 0.1393, 0.8677, 0.9027], ["Hf", 0.8031, 0.2166, 0.8164], ["O", 0.1767, 0.1921, 0.8425], ["O", 0.1054, 0.707, 0.8628], ["O", 0.6495, 0.1593, 0.8281], ["Hf", 0.2507, 0.4552, 0.725], ["O", 0.9098, 0.8131, 0.8217], ["Ti", 0.7459, 0.6101, 0.72], ["O", 0.6066, 0.1301, 0.64], ["N", 0.1569, 0.5203, 0.5893], ["N", 0.9711, 0.3426, 0.8042], ["N", 0.9438, 0.894, 0.7289], ["O", 0.3588, 0.7329, 0.8056], ["O", 0.3017, 0.8339, 0.8924], ["O", 0.7396, 0.9188, 0.5941], ["O", 0.0926, 0.4833, 0.5106], ["O", 0.2953, 0.9334, 0.4852], ["O", 0.5433, 0.5214, 0.8025], ["O", 0.7822, 0.4853, 0.6818], ["O", 0.1159, 0.5148, 0.6817], ["Hf", 0.6229, 0.8372, 0.5565], ["O", 0.7857, 0.5888, 0.8517], ["Hf", 0.9467, 0.7925, 0.5219], ["O", 0.4257, 0.8227, 0.7429], ["O", 0.4557, 0.9554, 0.6747], ["O", 0.7429, 0.3709, 0.8435], ["Ti", 0.0066, 0.5099, 0.5623], ["O", 0.8311, 0.7453, 0.6318], ["O", 0.0018, 0.5952, 0.8015], ["Hf", 0.6033, 0.1765, 0.6994], ["O", 0.7597, 0.9548, 0.8709], ["O", 0.9519, 0.8913, 0.8932], ["Ti", 0.7163, 0.0781, 0.608], ["O", 0.8095, 0.0197, 0.7949], ["O", 0.1066, 0.0639, 0.4832], ["O", 0.1668, 0.9733, 0.9475], ["Ti", 0.9249, 0.4799, 0.7746], ["Hf", 0.9255, 0.7138, 0.8827], ["O", 0.0448, 0.7529, 0.9372], ["O", 0.819, 0.1954, 0.5922], ["O", 0.41, 0.417, 0.5701], ["O", 0.2248, 0.3067, 0.5945], ["O", 0.518, 0.7551, 0.6671], ["Ti", 0.6963, 0.5037, 0.8201], ["O", 0.9223, 0.1415, 0.8516], ["O", 0.846, 0.0281, 0.6467], ["O", 0.7891, 0.3136, 0.5034], ["Hf", 0.9678, 0.7578, 0.7659], ["O", 0.6486, 0.668, 0.5764], ["N", 0.9109, 0.6348, 0.5492], ["Hf", 0.155, 0.5704, 0.8345], ["O", 0.221, 0.035, 0.7179], ["O", 0.5692, 0.898, 0.5027], ["Ti", 0.2726, 0.1563, 0.6032], ["Ti", 0.5344, 0.1798, 0.5413], ["O", 0.2724, 0.9963, 0.6341], ["Hf", 0.5725, 0.8742, 0.7154], ["Hf", 0.1295, 0.9481, 0.5975], ["Ti", 0.8143, 0.4559, 0.8954], ["O", 0.4931, 0.6804, 0.8761], ["O", 0.08, 0.1112, 0.6144], ["O", 0.9056, 0.8964, 0.4721], ["Hf", 0.4261, 0.3403, 0.6302], ["O", 0.9304, 0.4076, 0.9846], ["O", 0.7898, 0.7401, 0.9157], ["Ti", 0.1565, 0.4173, 0.6346], ["O", 0.7968, 0.9404, 0.9657], ["Hf", 0.8513, 0.0357, 0.7312], ["Ti", 0.4237, 0.8887, 0.8018], ["Ti", 0.9536, 0.5191, 0.6811], ["Ti", 0.8091, 0.6208, 0.593], ["O", 0.1313, 0.7955, 0.7564], ["Hf", 0.2632, 0.4158, 0.5378], ["O", 0.0952, 0.9663, 0.8479], ["O", 0.0265, 0.3356, 0.6439], ["N", 0.5047, 0.9148, 0.8515], ["O", 0.9322, 0.5453, 0.6222], ["O", 0.6099, 0.317, 0.5587], ["Ti", 0.3485, 0.0699, 0.6902], ["O", 0.7839, 0.2414, 0.6767], ["N", 0.7232, 0.456, 0.9372], ["O", 0.4792, 0.8614, 0.5875], ["O", 0.358, 0.5991, 0.7074], ["O", 0.1018, 0.7693, 0.5015], ["O", 0.3869, 0.3946, 0.7521], ["O", 0.3255, 0.1987, 0.6571], ["N", 0.7585, 0.4963, 0.7661], ["Ti", 0.4716, 0.6098, 0.6657], ["O", 0.5261, 0.3289, 0.682], ["O", 0.371, 0.8666, 0.9766], ["O", 0.2267, 0.0515, 0.5596], ["Hf", 0.5737, 0.5002, 0.5648], ["O", 0.3621, 0.6625, 0.6233], ["O", 0.4175, 0.1044, 0.5128], ["Ti", 0.1735, 0.0616, 0.8139], ["N", 0.5757, 0.8477, 0.9371], ["O", 0.0389, 0.8951, 0.6481], ["O", 0.6535, 0.2972, 0.7448], ["N", 0.9115, 0.6273, 0.7235], ["O", 0.6042, 0.1609, 0.4849], ["O", 0.302, 0.4201, 0.6612], ["O", 0.3085, 0.9866, 0.8006], ["O", 0.7669, 0.7962, 0.5174], ["O", 0.3158, 0.5343, 0.8499], ["Ti", 0.4316, 0.6128, 0.8331], ["O", 0.6953, 0.7561, 0.7264], ["Ti", 0.7881, 0.3292, 0.5577], ["Hf", 0.2874, 0.7232, 0.7421], ["O", 0.3528, 0.4131, 0.4803], ["Ti", 0.2562, 0.6519, 0.5813], ["O", 0.2437, 0.8069, 0.688], ["O", 0.0615, 0.0921, 0.777], ["O", 0.6286, 0.1236, 0.9844], ["O", 0.2261, 0.8077, 0.5898], ["O", 0.2336, 0.255, 0.5095], ["Hf", 0.5411, 0.4263, 0.7415], ["Hf", 0.04, 0.2846, 0.8578], ["O", 0.5668, 0.94, 0.7751], ["O", 0.6242, 0.0719, 0.5611], ["O", 0.1153, 0.4399, 0.8737], ["O", 0.558, 0.5326, 0.5065], ["Hf", 0.1127, 0.912, 0.7054], ["O", 0.845, 0.208, 0.7556], ["O", 0.1252, 0.5655, 0.9782], ["Ti", 0.7284, 0.8756, 0.9231], ["Ti", 0.9193, 0.9664, 0.8468], ["Ti", 0.2488, 0.0727, 0.5036], ["O", 0.4583, 0.1281, 0.7233], ["O", 0.2134, 0.5725, 0.7702], ["O", 0.9305, 0.3414, 0.9016]]}, "structure_after_r2scan": {"lattice_angstrom": [[11.814, 0.0, 0.0], [0.0, 11.814, 0.0], [0.0, 0.0, 32.097]], "sites_fractional": [["Ga", 0.996, 0.9897, 0.4478], ["Ga", 0.2682, 0.2762, 0.4556], ["Ga", 0.0268, 0.4854, 0.4597], ["Ga", 0.205, 0.7875, 0.4637], ["Ga", 0.5113, 0.0028, 0.4721], ["Ga", 0.7029, 0.2423, 0.4605], ["Ga", 0.4666, 0.4875, 0.4631], ["Ga", 0.763, 0.8102, 0.4577], ["As", 0.1319, 0.3729, 0.4097], ["Sb", 0.3775, 0.1148, 0.4155], ["As", 0.1138, 0.8744, 0.4034], ["Sb", 0.3608, 0.6479, 0.423], ["As", 0.6044, 0.379, 0.4152], ["Sb", 0.8617, 0.1375, 0.4158], ["As", 0.6234, 0.8924, 0.4122], ["Sb", 0.8728, 0.6216, 0.4229], ["Ga", 0.0049, 0.2476, 0.3677], ["Ga", 0.2409, 0.0021, 0.3663], ["Ga", 0.9988, 0.7358, 0.3671], ["Ga", 0.2496, 0.5136, 0.3693], ["Ga", 0.5058, 0.246, 0.368], ["Ga", 0.7442, 0.0061, 0.3666], ["Ga", 0.5082, 0.7507, 0.3709], ["Ga", 0.7376, 0.4973, 0.3711], ["As", 0.125, 0.125, 0.322], ["Sb", 0.375, 0.375, 0.322], ["As", 0.125, 0.625, 0.322], ["Sb", 0.375, 0.875, 0.322], ["As", 0.625, 0.125, 0.322], ["Sb", 0.875, 0.375, 0.322], ["As", 0.625, 0.625, 0.322], ["Sb", 0.875, 0.875, 0.322], ["Ga", 0.0087, 0.0, 0.276], ["Ga", 0.2413, 0.25, 0.276], ["Ga", 0.0087, 0.5, 0.276], ["Ga", 0.2413, 0.75, 0.276], ["Ga", 0.5087, 0.0, 0.276], ["Ga", 0.7413, 0.25, 0.276], ["Ga", 0.5087, 0.5, 0.276], ["Ga", 0.7413, 0.75, 0.276], ["As", 0.125, 0.375, 0.23], ["Sb", 0.375, 0.125, 0.23], ["As", 0.125, 0.875, 0.23], ["Sb", 0.375, 0.625, 0.23], ["As", 0.625, 0.375, 0.23], ["Sb", 0.875, 0.125, 0.23], ["As", 0.625, 0.875, 0.23], ["Sb", 0.875, 0.625, 0.23], ["Ga", 0.0087, 0.25, 0.184], ["Ga", 0.2413, 0.0, 0.184], ["Ga", 0.0087, 0.75, 0.184], ["Ga", 0.2413, 0.5, 0.184], ["Ga", 0.5087, 0.25, 0.184], ["Ga", 0.7413, 0.0, 0.184], ["Ga", 0.5087, 0.75, 0.184], ["Ga", 0.7413, 0.5, 0.184], ["As", 0.125, 0.125, 0.138], ["Sb", 0.375, 0.375, 0.138], ["As", 0.125, 0.625, 0.138], ["Sb", 0.375, 0.875, 0.138], ["As", 0.625, 0.125, 0.138], ["Sb", 0.875, 0.375, 0.138], ["As", 0.625, 0.625, 0.138], ["Sb", 0.875, 0.875, 0.138], ["Ga", 0.0163, 0.9905, 0.0898], ["Ga", 0.2489, 0.2402, 0.0945], ["Ga", 0.9971, 0.5126, 0.0931], ["Ga", 0.252, 0.7392, 0.0902], ["Ga", 0.4964, 0.0106, 0.0921], ["Ga", 0.752, 0.2414, 0.0928], ["Ga", 0.5122, 0.5001, 0.0903], ["Ga", 0.741, 0.7494, 0.0907], ["As", 0.1272, 0.3756, 0.0597], ["Sb", 0.3549, 0.117, 0.038], ["As", 0.1289, 0.8496, 0.0432], ["Sb", 0.4008, 0.6349, 0.0376], ["As", 0.6396, 0.3708, 0.048], ["Sb", 0.8921, 0.1253, 0.0436], ["As", 0.6218, 0.8886, 0.0519], ["Sb", 0.865, 0.6228, 0.0387], ["Ga", 0.0167, 0.2786, 0.0067], ["Ga", 0.2479, 0.9479, 0.9911], ["Ga", 0.0363, 0.702, 0.9939], ["Ga", 0.2286, 0.5098, 0.0185], ["Ga", 0.5409, 0.2168, 0.0146], ["Ga", 0.7267, 0.0214, 0.0066], ["Ga", 0.5042, 0.8249, 0.994], ["Ga", 0.7754, 0.4523, 0.9944], ["N", 0.9255, 0.3785, 0.7259], ["O", 0.732, 0.448, 0.5836], ["Hf", 0.0099, 0.2269, 0.7492], ["Ti", 0.8751, 0.8555, 0.6223], ["Hf", 0.3707, 0.8185, 0.6341], ["O", 0.4024, 0.1722, 0.5864], ["O", 0.2947, 0.578, 0.5373], ["Hf", 0.627, 0.9865, 0.8311], ["O", 0.1547, 0.2988, 0.7437], ["Hf", 0.9366, 0.1571, 0.6418], ["Ti", 0.4368, 0.827, 0.905], ["O", 0.9694, 0.8643, 0.5717], ["O", 0.5615, 0.532, 0.7148], ["O", 0.5024, 0.4791, 0.6305], ["Ti", 0.7703, 0.3274, 0.7136], ["O", 0.1126, 0.2956, 0.9611], ["O", 0.9296, 0.3526, 0.5659], ["O", 0.9617, 0.1105, 0.7027], ["O", 0.6737, 0.993, 0.7168], ["Hf", 0.0465, 0.4367, 0.9403], ["O", 0.9279, 0.5436, 0.9154], ["Hf", 0.1228, 0.8559, 0.9041], ["Hf", 0.7903, 0.1991, 0.8188], ["O", 0.1623, 0.1716, 0.85], ["O", 0.0862, 0.691, 0.8637], ["O", 0.6339, 0.1497, 0.8306], ["Hf", 0.2383, 0.435, 0.7279], ["O", 0.8919, 0.7951, 0.8253], ["Ti", 0.7276, 0.5911, 0.7247], ["O", 0.6081, 0.0655, 0.6416], ["N", 0.1427, 0.5005, 0.5923], ["N", 0.9485, 0.3197, 0.807], ["N", 0.9306, 0.8756, 0.7336], ["O", 0.3477, 0.718, 0.8102], ["O", 0.2825, 0.8172, 0.8944], ["O", 0.7394, 0.8892, 0.5887], ["O", 0.0815, 0.4635, 0.5126], ["O", 0.2776, 0.9074, 0.4885], ["O", 0.5288, 0.5105, 0.8148], ["O", 0.7642, 0.4712, 0.6845], ["O", 0.0979, 0.4913, 0.6859], ["Hf", 0.6151, 0.8126, 0.5528], ["O", 0.783, 0.5764, 0.8573], ["Hf", 0.9369, 0.7679, 0.5209], ["O", 0.4063, 0.8106, 0.7473], ["O", 0.4401, 0.9288, 0.6771], ["O", 0.7311, 0.3578, 0.8489], ["Ti", 0.9949, 0.4881, 0.5644], ["O", 0.8191, 0.7214, 0.6348], ["O", 0.9886, 0.5706, 0.8022], ["Hf", 0.5876, 0.1518, 0.695], ["O", 0.7413, 0.9372, 0.8731], ["O", 0.9334, 0.8768, 0.8965], ["Ti", 0.7112, 0.0441, 0.6045], ["O", 0.793, 0.0078, 0.799], ["O", 0.1041, 0.0569, 0.4803], ["O", 0.1538, 0.966, 0.947], ["Ti", 0.905, 0.4576, 0.7778], ["Hf", 0.9111, 0.6965, 0.8876], ["O", 0.0345, 0.7408, 0.9394], ["O", 0.8097, 0.1711, 0.5932], ["O", 0.3996, 0.3982, 0.5689], ["O", 0.2165, 0.2901, 0.5959], ["O", 0.504, 0.7293, 0.6717], ["Ti", 0.6868, 0.4934, 0.8286], ["O", 0.9058, 0.1245, 0.8557], ["O", 0.8399, 0.9989, 0.6441], ["O", 0.7806, 0.299, 0.5057], ["Hf", 0.9528, 0.7387, 0.7702], ["O", 0.6437, 0.6435, 0.5768], ["N", 0.8992, 0.6146, 0.5524], ["Hf", 0.1416, 0.5551, 0.8368], ["O", 0.2013, 0.013, 0.7172], ["O", 0.5481, 0.8768, 0.503], ["Ti", 0.2563, 0.1344, 0.6022], ["Ti", 0.5241, 0.1579, 0.5406], ["O", 0.2659, 0.9707, 0.6332], ["Hf", 0.554, 0.8562, 0.7199], ["Hf", 0.1215, 0.9231, 0.5982], ["Ti", 0.8095, 0.4361, 0.9009], ["O", 0.4736, 0.6776, 0.8864], ["O", 0.0715, 0.086, 0.6168], ["O", 0.901, 0.8859, 0.4748], ["Hf", 0.4013, 0.3197, 0.6269], ["O", 0.9281, 0.4013, 0.9875], ["O", 0.7796, 0.7231, 0.9223], ["Ti", 0.1394, 0.3965, 0.638], ["O", 0.7906, 0.9334, 0.9672], ["Hf", 0.8339, 0.0152, 0.7358], ["Ti", 0.4051, 0.875, 0.807], ["Ti", 0.9351, 0.5043, 0.6847], ["Ti", 0.7959, 0.5967, 0.5955], ["O", 0.1163, 0.7707, 0.7588], ["Hf", 0.2509, 0.3965, 0.5377], ["O", 0.0761, 0.9484, 0.8491], ["O", 0.0192, 0.3038, 0.6483], ["N", 0.4828, 0.9109, 0.8572], ["O", 0.9209, 0.5202, 0.6257], ["O", 0.5997, 0.2945, 0.559], ["Ti", 0.3305, 0.0459, 0.6892], ["O", 0.7706, 0.2195, 0.6761], ["N", 0.7164, 0.4404, 0.9417], ["O", 0.479, 0.8308, 0.5899], ["O", 0.3405, 0.5802, 0.7099], ["O", 0.0879, 0.7382, 0.4984], ["O", 0.3814, 0.3749, 0.7516], ["O", 0.3025, 0.174, 0.6564], ["N", 0.7366, 0.4811, 0.7729], ["Ti", 0.4556, 0.5852, 0.669], ["O", 0.5241, 0.2728, 0.662], ["O", 0.3705, 0.8725, 0.9697], ["O", 0.2094, 0.0307, 0.5592], ["Hf", 0.5648, 0.4757, 0.5668], ["O", 0.3481, 0.6397, 0.6268], ["O", 0.4093, 0.0823, 0.5119], ["Ti", 0.1562, 0.0488, 0.8176], ["N", 0.57, 0.8351, 0.9414], ["O", 0.0293, 0.8671, 0.6488], ["O", 0.6258, 0.2886, 0.7381], ["N", 0.8908, 0.6117, 0.7272], ["O", 0.5969, 0.146, 0.4849], ["O", 0.2837, 0.3958, 0.6649], ["O", 0.2897, 0.9737, 0.8034], ["O", 0.7566, 0.7697, 0.5133], ["O", 0.2984, 0.5292, 0.8591], ["Ti", 0.4151, 0.6083, 0.8435], ["O", 0.6718, 0.7326, 0.7317], ["Ti", 0.7789, 0.3065, 0.5601], ["Hf", 0.2743, 0.7046, 0.7448], ["O", 0.3429, 0.4001, 0.481], ["Ti", 0.2434, 0.6286, 0.5839], ["O", 0.2301, 0.7835, 0.6907], ["O", 0.0439, 0.0832, 0.7812], ["O", 0.6257, 0.1223, 0.9856], ["O", 0.2192, 0.785, 0.5904], ["O", 0.2272, 0.239, 0.5104], ["Hf", 0.5326, 0.4203, 0.7575], ["Hf", 0.025, 0.2666, 0.8611], ["O", 0.5515, 0.919, 0.7808], ["O", 0.613, 0.0465, 0.559], ["O", 0.0999, 0.4231, 0.8744], ["O", 0.5494, 0.5139, 0.5093], ["Hf", 0.0972, 0.8855, 0.707], ["O", 0.8195, 0.1932, 0.7568], ["O", 0.1229, 0.5588, 0.9797], ["Ti", 0.7201, 0.8614, 0.9267], ["Ti", 0.901, 0.9492, 0.8497], ["Ti", 0.2424, 0.0496, 0.5031], ["O", 0.4426, 0.1075, 0.7209], ["O", 0.2061, 0.5516, 0.7743], ["O", 0.9249, 0.3223, 0.907]]}, "definitions": "The barrier for holes is the channel's valence edge less the insulator's, and that for electrons is the insulator's conduction edge less the channel's. By our own rule, the glass's valence edge passes over one filled level for every 20 anions, which in oxides usually puts it 0.2 to 0.7 eV under the highest, and with nitrogen can put it further. Its conduction edge passes over up to as many empty levels that are spread over fewer than ten atoms.", "run_times": ["r²SCAN and HSE06 on the channel's crystal in our DFT code (8 atoms): 91 s on 16 vCPUs (AMD EPYC).", "melt, quench and vibrations of the glass with PET-MAD, 6 runs (99 atoms): 1,106 to 1,254 s each on 4 vCPUs (Intel Xeon).", "r²SCAN relaxation of the glass in our DFT code, 6 runs (99 atoms): 275 to 883 s each on 16 vCPUs (AMD EPYC, Intel Xeon).", "levels of the glass in our DFT code, once with HSE06 and twice with dielectric-dependent PBE0, 6 runs (99 atoms): 352 to 771 s each on 16 vCPUs (AMD EPYC).", "melt and quench of the insulator on the channel with PET-MAD, 10 runs (239 atoms): 547 to 1,084 s each on 16 vCPUs (AMD EPYC, Intel Xeon).", "r²SCAN relaxation of the stack in our DFT code, 10 runs (239 atoms): 339 to 561 s each on 16 vCPUs (AMD EPYC, Intel Xeon)."]}